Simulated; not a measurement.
{"formula": "TiRh2Ir", "space_group": "P4/mmm", "property": "relaxed structure and formation energy", "method": {"name": "r²SCAN", "program": "dft", "known_error": "On alloys and other crystals with few anions or none in our tests, it missed measured formation enthalpies by 0.05 eV per atom and volumes by 1.5% on average. Its competing phases and elements may have used any of our builds. Put on one zero, their energies agreed within 0.13 meV per atom in nine of ten, but about one magnetic run in fifty ended in another state."}, "notes": ["A learned potential took the relaxation's first steps, and DFT finished it. No distortion of lower symmetry was looked for, except any that an order of spins or orbitals brings, so the crystal may be unstable against one.", "The values with spin–orbit coupling rest on a further run, with no atom moved. All the others leave it out.", "The hull is built from a list of measured and predicted phases of these elements, in the same method. Most of those were relaxed by a learned potential and then loosely by DFT, which in a few left the potential's cell as it was.", "In our tests the cohesive energies of 22 transition metals missed by 0.4 eV per atom on average, and a compound carries its elements' errors in proportion.", "The states at the Fermi level are averaged over about 0.1 eV.", "The formation energy is relative to ω-Ti (lower in r²SCAN than its usual form), fcc Rh and fcc Ir.", "Our list of phases has no other structure of this formula, so none was compared."], "structure": {"cell": {"a": 3.823, "c": 3.845}, "sites": [["Ti", "1a", 0, 0, 0], ["Rh", "2e", 0, 0.5, 0.5], ["Ir", "1c", 0.5, 0.5, 0]], "relaxed_in": "r²SCAN", "before_relaxation": {"source": "a calculated one from the Open Quantum Materials Database", "space_group": "P4/mmm", "cell": {"a": 3.85, "c": 3.853}, "sites": [["Ti", "1a", 0, 0, 0], ["Rh", "2e", 0, 0.5, 0.5], ["Ir", "1c", 0.5, 0.5, 0]]}}, "values": {"formation_energy_eV_per_atom": -0.711, "energy_above_hull_meV_per_atom": 0, "cohesive_energy_eV_per_atom": 6.38, "band_gap_eV": 0.0, "states_at_fermi_level_per_eV_per_atom": 0.71, "unenhanced_sommerfeld_coefficient_mJ_per_K2_per_mol_of_atoms": 1.67, "density_g_per_cm3": 13.17, "volume_Å3_per_atom": 14.05, "magnetic_order": "none", "formation_energy_with_spin_orbit_eV_per_atom": -0.71, "band_gap_with_spin_orbit_eV": 0.0, "states_at_fermi_level_with_spin_orbit_per_eV_per_atom": 0.72, "dimensions_of_bonding": 3, "is_polar": false, "nearest_neighbours_Å": {"Rh–Rh": 2.7, "Ti–Ir": 2.7}, "neighbours": {"Ti": "4 Ir at 2.70 Å and 8 Rh at 2.71 Å [cuboctahedron]", "Rh": "4 Rh at 2.70 Å, 4 Ti at 2.71 Å and 4 Ir at 2.71 Å [cuboctahedron]", "Ir": "4 Ti at 2.70 Å and 8 Rh at 2.71 Å [cuboctahedron]"}, "shortest_distances_of_other_pairs_Å": {"Ti–Ti": 3.82, "Ir–Ir": 3.82}, "lowest_mixture_of_other_formulas": [{"formula": "Ti2Rh5Ir", "space_group": "Pbam", "share_of_atoms": 0.5, "formation_energy_eV_per_atom": -0.692, "structure_is_from": "Alexandria"}, {"formula": "Ti2Rh3Ir3", "space_group": "Pmmm", "share_of_atoms": 0.5, "formation_energy_eV_per_atom": -0.729, "structure_is_from": "Alexandria"}], "energy_above_that_mixture_meV_per_atom": 0}, "notes_on_the_results": {"notes": ["The relaxed crystal is itself among the listed phases, one from Alexandria.", "No lower state came from starting with parallel or opposed spins."]}, "run_times": {"relaxation_and_ground_state": ["The learned potential PET-MAD, first guess at the structure, which DFT may not use (4 atoms): 15 s on 4 vCPUs (AMD EPYC).", "r²SCAN single point, 11 runs: from 5 s (4 atoms, 768 k-points, light settings) to 33 s (8 atoms, 384 k-points, spin-polarised, light settings) on 4 vCPUs (AMD EPYC), summing to 2.1 min.", "r²SCAN relaxation (4 atoms, 640 k-points, 4 steps): 12 s on 4 vCPUs (AMD EPYC).", "r²SCAN relaxation (4 atoms, 3,456 k-points, 4 steps): 12 s on 16 vCPUs (AMD EPYC).", "r²SCAN single point with band energies (4 atoms, 700 k-points, bands at 322 k-points): 11 s on 4 vCPUs (AMD EPYC).", "r²SCAN single point with density of states (4 atoms, 2,662 k-points): 15 s on 4 vCPUs (AMD EPYC).", "r²SCAN+SOC single point with density of states (4 atoms, 2,662 k-points): 15 s on 16 vCPUs (AMD EPYC).", "Together these used 19 vCPU-minutes."]}}